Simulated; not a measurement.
{"formula": "Sc5BSe4", "space_group": "I4/m", "property": "band gap", "method": {"name": "HSE06, without phonons or spin–orbit coupling", "program": "dft", "known_error": "In our tests HSE06 closed several narrow gaps, of up to 0.3 eV, and an optical one of 0.75 eV. A zero can also be false where the real crystal has a lower symmetry."}, "notes": ["The calculation keeps the crystal's symmetry, so it could miss a gap that needs orbitals or charges to order, or atoms to pair."], "structure": {"cell": {"a": 8.534, "c": 5.348}, "sites": [["Sc", "2a", 0, 0, 0], ["Sc", "8h", 0.2375, 0.4103, 0], ["B", "2b", 0, 0, 0.5], ["Se", "8h", 0.0937, 0.696, 0]], "relaxed_in": "r²SCAN", "starting_structure": "a calculated one from the Alexandria database"}, "values": {"band_gap_eV": 0.0}, "ground_state": {"method": "r²SCAN", "program": "dft", "energy_above_hull_meV_per_atom": 26, "band_gap_eV": 0.0, "magnetic_order": "none"}, "run_times": {"this_property": ["HSE06 single point with band energies (10 atoms, 5×5×5 k-mesh, bands at 9 k-points): 3.4 min on 16 vCPUs (AMD EPYC)."]}}